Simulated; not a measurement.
{"material": "amorphous Al₀.₇Si₀.₃O₀.₃₇N₀.₈₆ on GaN", "family": "amorphous insulators on GaN and silicon carbide", "design": {"channel": "GaN", "host": "Al", "guest": "Si", "share": 0.3, "nitrogen": 0.7}, "what": "one periodic stack of amorphous Al₀.₇Si₀.₃O₀.₃₇N₀.₈₆ and GaN(0001), with two interfaces", "formula": "Al45Ga120H18N179O26Si19", "method": "Quenched from the melt with the learned potential PET-MAD, and partly relaxed in r²SCAN with the channel's inner planes held. The barriers use this stack's line-up, HSE06 edges for the channel, and dielectric-dependent PBE0 edges for the vibrating glass. The channel is two mirrored halves, whose backs are capped with hydrogen and face each other across a gap.", "check_against_measurements": {"summary": "Barriers for holes were compared with 18 photoemission values from three groups, mostly of simple oxides on GaN. A change of insulator within one group's values was 0.63 eV off, against 1.03 eV for predicting no change, but among the metal oxides alone it was hardly better than predicting no change. Barriers for electrons failed the same check (1.6 eV off, no better than no change), and oxynitrides, the interface's own dipole and the other properties are unchecked.", "properties": {"barrier for holes": {"bar": "missed, with an error in a change of 0.63 eV, where 0.5 was allowed and predicting no change gives 1.03", "least_change_taken_as_resolved": "0.65 eV"}}, "failed": {"barrier for electrons": "an error in a change of 1.63 eV, against a bar of 0.50 and 1.60 for predicting no change"}}, "known_limit": "Against 12 measured cases on GaN and SiC, ten of this method's conduction edges were within about 0.8 eV, as often high as low. MgO's was about 3 eV too low, and that of an oxide of Al and Ti 1.5 eV too high. So a change in the barrier for electrons between insulators was no better than predicting none.", "caveats": ["By our own rule, a cell is partly crystallised if its cations' strongest Bragg peak is over half a perfect crystal's. Glassy ones have 0.15 to 0.4 of it, and some lie between.", "The hybrid's gaps of these glasses can miss those of real films by about 2 eV either way. Silica's is 9.9 eV against a measured 8.9 (Afanas'ev and Stesmans, 2000), and MgO's barriers on GaN are 2.3 eV for holes and 0.1 for electrons, against a measured 1.2 and 2.8 (Supardan and colleagues, 2019)."], "quench_ps": 13.8, "partly_crystallised": false, "strongest_bragg_peak_of_the_cations": 0.293, "barriers_ev": {"electrons": 2.815, "holes": -1.163}, "r2scan_gap_at_one_k_point_ev": 0.106, "largest_force_left_ev_angstrom": 0.081, "structure_from_learned_potential": {"lattice_angstrom": [[9.567, 5.524, 0.0], [-9.567, 5.524, 0.0], [0.0, 0.0, 47.735]], "sites_fractional": [["Ga", 0.9988, 0.4984, 0.5826], ["Ga", 0.1679, 0.8356, 0.5857], ["Ga", 0.9988, 0.9949, 0.5893], ["Ga", 0.1651, 0.3298, 0.5938], ["Ga", 0.3365, 0.6686, 0.5863], ["Ga", 0.3351, 0.1707, 0.5813], ["Ga", 0.4983, 0.5118, 0.5904], ["Ga", 0.6726, 0.8344, 0.5847], ["Ga", 0.5045, 0.001, 0.5863], ["Ga", 0.6659, 0.3268, 0.5901], ["Ga", 0.8317, 0.6656, 0.5894], ["Ga", 0.834, 0.161, 0.5878], ["N", 0.1674, 0.6662, 0.5743], ["N", 0.336, 0.0025, 0.5737], ["N", 0.1654, 0.1665, 0.5753], ["N", 0.3256, 0.4953, 0.576], ["N", 0.5019, 0.833, 0.5731], ["N", 0.5022, 0.3409, 0.5756], ["N", 0.6681, 0.6649, 0.5734], ["N", 0.8385, 0.0015, 0.5725], ["N", 0.6711, 0.167, 0.574], ["N", 0.8311, 0.4975, 0.5752], ["N", 0.9994, 0.83, 0.5743], ["N", 0.0013, 0.3318, 0.5759], ["Ga", 0.1677, 0.6671, 0.5324], ["Ga", 0.334, 0.9997, 0.5322], ["Ga", 0.1643, 0.1666, 0.5335], ["Ga", 0.3322, 0.498, 0.5343], ["Ga", 0.5008, 0.8334, 0.5326], ["Ga", 0.5024, 0.3368, 0.5335], ["Ga", 0.6668, 0.6659, 0.5332], ["Ga", 0.8342, 0.0004, 0.5326], ["Ga", 0.6681, 0.1674, 0.5333], ["Ga", 0.8316, 0.5, 0.5334], ["Ga", 0.9987, 0.833, 0.5335], ["Ga", 0.0005, 0.3314, 0.5336], ["N", 0.0, 0.5, 0.52], ["N", 0.1667, 0.8333, 0.52], ["N", 0.0, 0.0, 0.52], ["N", 0.1667, 0.3333, 0.52], ["N", 0.3333, 0.6667, 0.52], ["N", 0.3333, 0.1667, 0.52], ["N", 0.5, 0.5, 0.52], ["N", 0.6667, 0.8333, 0.52], ["N", 0.5, 0.0, 0.52], ["N", 0.6667, 0.3333, 0.52], ["N", 0.8333, 0.6667, 0.52], ["N", 0.8333, 0.1667, 0.52], ["Ga", 0.0, 0.5, 0.479], ["Ga", 0.1667, 0.8333, 0.479], ["Ga", 0.0, 0.0, 0.479], ["Ga", 0.1667, 0.3333, 0.479], ["Ga", 0.3333, 0.6667, 0.479], ["Ga", 0.3333, 0.1667, 0.479], ["Ga", 0.5, 0.5, 0.479], ["Ga", 0.6667, 0.8333, 0.479], ["Ga", 0.5, 0.0, 0.479], ["Ga", 0.6667, 0.3333, 0.479], ["Ga", 0.8333, 0.6667, 0.479], ["Ga", 0.8333, 0.1667, 0.479], ["N", 0.1667, 0.6667, 0.4656], ["N", 0.3333, 1.0, 0.4656], ["N", 0.1667, 0.1667, 0.4656], ["N", 0.3333, 0.5, 0.4656], ["N", 0.5, 0.8333, 0.4656], ["N", 0.5, 0.3333, 0.4656], ["N", 0.6667, 0.6667, 0.4656], ["N", 0.8333, 1.0, 0.4656], ["N", 0.6667, 0.1667, 0.4656], ["N", 0.8333, 0.5, 0.4656], ["N", 0.0, 0.8333, 0.4656], ["N", 1.0, 0.3333, 0.4656], ["Ga", 0.1667, 0.6667, 0.4246], ["Ga", 0.3333, 1.0, 0.4246], ["Ga", 0.1667, 0.1667, 0.4246], ["Ga", 0.3333, 0.5, 0.4246], ["Ga", 0.5, 0.8333, 0.4246], ["Ga", 0.5, 0.3333, 0.4246], ["Ga", 0.6667, 0.6667, 0.4246], ["Ga", 0.8333, 1.0, 0.4246], ["Ga", 0.6667, 0.1667, 0.4246], ["Ga", 0.8333, 0.5, 0.4246], ["Ga", 0.0, 0.8333, 0.4246], ["Ga", 1.0, 0.3333, 0.4246], ["N", 0.0, 0.5, 0.4111], ["N", 0.1667, 0.8333, 0.4111], ["N", 0.0, 0.0, 0.4111], ["N", 0.1667, 0.3333, 0.4111], ["N", 0.3333, 0.6667, 0.4111], ["N", 0.3333, 0.1667, 0.4111], ["N", 0.5, 0.5, 0.4111], ["N", 0.6667, 0.8333, 0.4111], ["N", 0.5, 0.0, 0.4111], ["N", 0.6667, 0.3333, 0.4111], ["N", 0.8333, 0.6667, 0.4111], ["N", 0.8333, 0.1667, 0.4111], ["Ga", 0.0, 0.5, 0.3701], ["Ga", 0.1667, 0.8333, 0.3701], ["Ga", 0.0, 0.0, 0.3701], ["Ga", 0.1667, 0.3333, 0.3701], ["Ga", 0.3333, 0.6667, 0.3701], ["Ga", 0.3333, 0.1667, 0.3701], ["Ga", 0.5, 0.5, 0.3701], ["Ga", 0.6667, 0.8333, 0.3701], ["Ga", 0.5, 0.0, 0.3701], ["Ga", 0.6667, 0.3333, 0.3701], ["Ga", 0.8333, 0.6667, 0.3701], ["Ga", 0.8333, 0.1667, 0.3701], ["N", 0.1667, 0.6667, 0.3567], ["N", 0.3333, 1.0, 0.3567], ["N", 0.1667, 0.1667, 0.3567], ["N", 0.3333, 0.5, 0.3567], ["N", 0.5, 0.8333, 0.3567], ["N", 0.5, 0.3333, 0.3567], ["N", 0.6667, 0.6667, 0.3567], ["N", 0.8333, 1.0, 0.3567], ["N", 0.6667, 0.1667, 0.3567], ["N", 0.8333, 0.5, 0.3567], ["N", 0.0, 0.8333, 0.3567], ["N", 1.0, 0.3333, 0.3567], ["H", 0.3333, 1.0, 0.3354], ["H", 0.1667, 0.1667, 0.3354], ["H", 0.3333, 0.5, 0.3354], ["H", 0.5, 0.8333, 0.3354], ["H", 0.6667, 0.6667, 0.3354], ["H", 0.6667, 0.1667, 0.3354], ["H", 0.8333, 0.5, 0.3354], ["H", 0.0, 0.8333, 0.3354], ["H", 1.0, 0.3333, 0.3354], ["Ga", 0.0056, 0.5014, 0.0013], ["Ga", 0.1642, 0.8354, 0.9998], ["Ga", 0.0016, 0.9964, 0.9965], ["Ga", 0.1647, 0.3365, 0.0003], ["Ga", 0.34, 0.6767, 0.0022], ["Ga", 0.3346, 0.1668, 0.0063], ["Ga", 0.5031, 0.5026, 0.9989], ["Ga", 0.6726, 0.8372, 0.9992], ["Ga", 0.5103, 0.0074, 0.9989], ["Ga", 0.6748, 0.3374, 0.0028], ["Ga", 0.8383, 0.6699, 0.0004], ["Ga", 0.8387, 0.1715, 0.0], ["N", 0.1695, 0.6709, 0.0142], ["N", 0.3379, 0.001, 0.0127], ["N", 0.1666, 0.1668, 0.0121], ["N", 0.3372, 0.5031, 0.0135], ["N", 0.5085, 0.8411, 0.014], ["N", 0.5037, 0.3354, 0.0124], ["N", 0.669, 0.6678, 0.0131], ["N", 0.8398, 0.0042, 0.0124], ["N", 0.6724, 0.1715, 0.0144], ["N", 0.8384, 0.5042, 0.0143], ["N", 0.0005, 0.8365, 0.0142], ["N", 0.0004, 0.3346, 0.0151], ["Ga", 0.1668, 0.667, 0.0548], ["Ga", 0.334, 0.9979, 0.0548], ["Ga", 0.1639, 0.166, 0.0545], ["Ga", 0.3338, 0.5004, 0.0543], ["Ga", 0.5019, 0.8346, 0.0546], ["Ga", 0.5017, 0.3355, 0.0552], ["Ga", 0.6672, 0.6674, 0.0541], ["Ga", 0.8344, 0.0004, 0.0537], ["Ga", 0.6677, 0.1664, 0.0549], ["Ga", 0.835, 0.5015, 0.0551], ["Ga", 0.9999, 0.8341, 0.0545], ["Ga", 0.9995, 0.3333, 0.0552], ["N", 0.0, 0.5, 0.0678], ["N", 0.1667, 0.8333, 0.0678], ["N", 0.0, 0.0, 0.0678], ["N", 0.1667, 0.3333, 0.0678], ["N", 0.3333, 0.6667, 0.0678], ["N", 0.3333, 0.1667, 0.0678], ["N", 0.5, 0.5, 0.0678], ["N", 0.6667, 0.8333, 0.0678], ["N", 0.5, 0.0, 0.0678], ["N", 0.6667, 0.3333, 0.0678], ["N", 0.8333, 0.6667, 0.0678], ["N", 0.8333, 0.1667, 0.0678], ["Ga", 0.0, 0.5, 0.1088], ["Ga", 0.1667, 0.8333, 0.1088], ["Ga", 0.0, 0.0, 0.1088], ["Ga", 0.1667, 0.3333, 0.1088], ["Ga", 0.3333, 0.6667, 0.1088], ["Ga", 0.3333, 0.1667, 0.1088], ["Ga", 0.5, 0.5, 0.1088], ["Ga", 0.6667, 0.8333, 0.1088], ["Ga", 0.5, 0.0, 0.1088], ["Ga", 0.6667, 0.3333, 0.1088], ["Ga", 0.8333, 0.6667, 0.1088], ["Ga", 0.8333, 0.1667, 0.1088], ["N", 0.1667, 0.6667, 0.1222], ["N", 0.3333, 1.0, 0.1222], ["N", 0.1667, 0.1667, 0.1222], ["N", 0.3333, 0.5, 0.1222], ["N", 0.5, 0.8333, 0.1222], ["N", 0.5, 0.3333, 0.1222], ["N", 0.6667, 0.6667, 0.1222], ["N", 0.8333, 1.0, 0.1222], ["N", 0.6667, 0.1667, 0.1222], ["N", 0.8333, 0.5, 0.1222], ["N", 0.0, 0.8333, 0.1222], ["N", 1.0, 0.3333, 0.1222], ["Ga", 0.1667, 0.6667, 0.1632], ["Ga", 0.3333, 1.0, 0.1632], ["Ga", 0.1667, 0.1667, 0.1632], ["Ga", 0.3333, 0.5, 0.1632], ["Ga", 0.5, 0.8333, 0.1632], ["Ga", 0.5, 0.3333, 0.1632], ["Ga", 0.6667, 0.6667, 0.1632], ["Ga", 0.8333, 1.0, 0.1632], ["Ga", 0.6667, 0.1667, 0.1632], ["Ga", 0.8333, 0.5, 0.1632], ["Ga", 0.0, 0.8333, 0.1632], ["Ga", 1.0, 0.3333, 0.1632], ["N", 0.0, 0.5, 0.1766], ["N", 0.1667, 0.8333, 0.1766], ["N", 0.0, 0.0, 0.1766], ["N", 0.1667, 0.3333, 0.1766], ["N", 0.3333, 0.6667, 0.1766], ["N", 0.3333, 0.1667, 0.1766], ["N", 0.5, 0.5, 0.1766], ["N", 0.6667, 0.8333, 0.1766], ["N", 0.5, 0.0, 0.1766], ["N", 0.6667, 0.3333, 0.1766], ["N", 0.8333, 0.6667, 0.1766], ["N", 0.8333, 0.1667, 0.1766], ["Ga", 0.0, 0.5, 0.2176], ["Ga", 0.1667, 0.8333, 0.2176], ["Ga", 0.0, 0.0, 0.2176], ["Ga", 0.1667, 0.3333, 0.2176], ["Ga", 0.3333, 0.6667, 0.2176], ["Ga", 0.3333, 0.1667, 0.2176], ["Ga", 0.5, 0.5, 0.2176], ["Ga", 0.6667, 0.8333, 0.2176], ["Ga", 0.5, 0.0, 0.2176], ["Ga", 0.6667, 0.3333, 0.2176], ["Ga", 0.8333, 0.6667, 0.2176], ["Ga", 0.8333, 0.1667, 0.2176], ["N", 0.1667, 0.6667, 0.231], ["N", 0.3333, 1.0, 0.231], ["N", 0.1667, 0.1667, 0.231], ["N", 0.3333, 0.5, 0.231], ["N", 0.5, 0.8333, 0.231], ["N", 0.5, 0.3333, 0.231], ["N", 0.6667, 0.6667, 0.231], ["N", 0.8333, 1.0, 0.231], ["N", 0.6667, 0.1667, 0.231], ["N", 0.8333, 0.5, 0.231], ["N", 0.0, 0.8333, 0.231], ["N", 1.0, 0.3333, 0.231], ["H", 0.3333, 1.0, 0.2524], ["H", 0.1667, 0.1667, 0.2524], ["H", 0.3333, 0.5, 0.2524], ["H", 0.5, 0.8333, 0.2524], ["H", 0.6667, 0.6667, 0.2524], ["H", 0.6667, 0.1667, 0.2524], ["H", 0.8333, 0.5, 0.2524], ["H", 0.0, 0.8333, 0.2524], ["H", 1.0, 0.3333, 0.2524], ["N", 0.3118, 0.617, 0.8644], ["N", 0.0196, 0.9606, 0.846], ["N", 0.8001, 0.0193, 0.8289], ["Si", 0.6553, 0.4614, 0.7019], ["N", 0.5621, 0.2888, 0.7147], ["N", 0.5537, 0.4163, 0.672], ["O", 0.6612, 0.1683, 0.8207], ["Al", 0.6468, 0.6061, 0.867], ["N", 0.3439, 0.6943, 0.9617], ["Al", 0.1953, 0.6666, 0.8469], ["N", 0.3191, 0.5354, 0.6711], ["Al", 0.4346, 0.4731, 0.686], ["N", 0.5516, 0.0185, 0.7311], ["N", 0.4747, 0.3205, 0.9161], ["Al", 0.7341, 0.5288, 0.8249], ["Al", 0.8712, 0.2873, 0.7576], ["O", 0.8018, 0.0207, 0.9099], ["Si", 0.3707, 0.1651, 0.8982], ["Al", 0.657, 0.7729, 0.6976], ["N", 0.8278, 0.6652, 0.6297], ["N", 0.6795, 0.2119, 0.9125], ["Al", 0.6444, 0.3564, 0.894], ["Al", 0.9063, 0.7377, 0.7001], ["Al", 0.867, 0.4391, 0.8518], ["Al", 0.9374, 0.9962, 0.7066], ["N", 0.9694, 0.1384, 0.6772], ["O", 0.5019, 0.807, 0.9111], ["N", 0.5819, 0.5818, 0.7112], ["Al", 0.1178, 0.1668, 0.8347], ["Al", 0.4503, 0.2919, 0.841], ["Al", 0.6478, 0.4896, 0.6399], ["N", 0.826, 0.8264, 0.681], ["Al", 0.0149, 0.6389, 0.8987], ["O", 0.6926, 0.8507, 0.6232], ["Al", 0.6571, 0.8925, 0.8884], ["N", 0.2198, 0.8346, 0.8298], ["N", 0.1374, 0.8177, 0.9611], ["N", 0.002, 0.3267, 0.9105], ["N", 0.0326, 0.4178, 0.7722], ["Si", 0.9737, 0.5233, 0.6815], ["N", 0.1231, 0.2846, 0.6319], ["Al", 0.8232, 0.825, 0.6422], ["Si", 0.0191, 0.8424, 0.9433], ["Si", 0.0118, 0.3435, 0.9453], ["O", 0.625, 0.602, 0.9113], ["O", 0.0449, 0.1661, 0.7995], ["N", 0.5156, 0.5566, 0.6293], ["Al", 0.0883, 0.83, 0.7544], ["O", 0.8497, 0.5051, 0.9158], ["Al", 0.8422, 0.2025, 0.6855], ["O", 0.1815, 0.8277, 0.6245], ["O", 0.4666, 0.4569, 0.8591], ["O", 0.3615, 0.835, 0.7798], ["N", 0.1584, 0.3684, 0.9622], ["N", 0.8343, 0.5381, 0.6962], ["Al", 0.0738, 0.9529, 0.8823], ["N", 0.4971, 0.5225, 0.959], ["O", 0.9813, 0.3782, 0.6808], ["O", 0.1501, 0.9641, 0.7826], ["Si", 0.228, 0.7606, 0.7993], ["Al", 0.0558, 0.0481, 0.7719], ["Al", 0.3246, 0.5195, 0.9537], ["Al", 0.3269, 0.4827, 0.845], ["N", 0.2906, 0.4252, 0.748], ["Si", 0.735, 0.1162, 0.8428], ["N", 0.8632, 0.2705, 0.8603], ["O", 0.3603, 0.7047, 0.6258], ["Al", 0.8226, 0.8625, 0.8356], ["Al", 0.3395, 0.8522, 0.6403], ["Al", 0.5212, 0.9352, 0.6921], ["N", 0.9816, 0.9813, 0.6283], ["Al", 0.2171, 0.458, 0.7828], ["N", 0.5568, 0.8036, 0.6682], ["N", 0.7087, 0.2995, 0.7626], ["N", 0.9814, 0.9651, 0.9564], ["N", 0.3627, 0.4987, 0.8076], ["Al", 0.7818, 0.8028, 0.7563], ["Si", 0.7216, 0.0407, 0.7392], ["O", 0.0075, 0.5724, 0.6491], ["N", 0.6586, 0.1005, 0.6699], ["O", 0.1862, 0.6663, 0.9141], ["Si", 0.0133, 0.5284, 0.7934], ["O", 0.1221, 0.6229, 0.7002], ["Al", 0.6571, 0.9717, 0.6419], ["Al", 0.4689, 0.5964, 0.7412], ["N", 0.2327, 0.8651, 0.7307], ["N", 0.4956, 0.213, 0.8708], ["O", 0.7144, 0.3419, 0.9622], ["N", 0.6958, 0.6686, 0.8269], ["N", 0.6062, 0.6726, 0.767], ["N", 0.2792, 0.1667, 0.8284], ["O", 0.2079, 0.116, 0.8931], ["Al", 0.0185, 0.7348, 0.6442], ["Si", 0.8609, 0.0502, 0.796], ["Al", 0.4252, 0.2377, 0.6866], ["O", 0.3522, 0.5101, 0.9166], ["N", 0.6309, 0.0179, 0.8697], ["N", 0.2874, 0.2942, 0.6956], ["Al", 0.6828, 0.3008, 0.7988], ["O", 0.8331, 0.1241, 0.6271], ["O", 0.7194, 0.7947, 0.8717], ["N", 0.0668, 0.8171, 0.679], ["N", 0.7971, 0.1054, 0.7707], ["N", 0.8595, 0.4725, 0.8124], ["O", 0.4197, 0.1201, 0.6621], ["N", 0.5098, 0.9991, 0.6259], ["Al", 0.1762, 0.6836, 0.9503], ["Si", 0.4769, 0.4666, 0.9233], ["Al", 0.0575, 0.3906, 0.874], ["Al", 0.8421, 0.0045, 0.9452], ["N", 0.3357, 0.8365, 0.6788], ["Al", 0.1835, 0.9772, 0.8218], ["N", 0.8787, 0.9145, 0.7859], ["N", 0.1712, 0.5911, 0.8107], ["Si", 0.9817, 0.1251, 0.6407], ["N", 0.8276, 0.646, 0.9597], ["Si", 0.8473, 0.504, 0.9495], ["Al", 0.6782, 0.6733, 0.9471], ["N", 0.6784, 0.8381, 0.9582], ["N", 0.7975, 0.208, 0.7221], ["Si", 0.191, 0.8135, 0.6975], ["Al", 0.3037, 0.6601, 0.695], ["N", 0.6439, 0.3165, 0.629], ["N", 0.9307, 0.8064, 0.7361], ["O", 0.5816, 0.3705, 0.8138], ["N", 0.7365, 0.4918, 0.8647], ["Si", 0.2173, 0.2793, 0.7287], ["Si", 0.4501, 0.6504, 0.6462], ["Si", 0.6374, 0.2124, 0.7327], ["Al", 0.5288, 0.0789, 0.8872], ["Si", 0.5665, 0.1562, 0.6462], ["N", 0.9998, 0.5009, 0.9599], ["O", 0.0725, 0.6951, 0.7791], ["Al", 0.1513, 0.3417, 0.6685], ["N", 0.0353, 0.5559, 0.8674], ["O", 0.1511, 0.327, 0.8525], ["N", 0.8511, 0.1872, 0.9583], ["Si", 0.686, 0.1807, 0.9472], ["N", 0.4204, 0.7247, 0.7249], ["N", 0.752, 0.9183, 0.7251], ["N", 0.0154, 0.8087, 0.9079], ["Al", 0.5163, 0.85, 0.9479], ["Al", 0.825, 0.1924, 0.8968], ["N", 0.0783, 0.1223, 0.7357], ["Al", 0.337, 0.6561, 0.9001], ["O", 0.3794, 0.0268, 0.9082], ["Al", 0.548, 0.6091, 0.8009], ["Al", 0.3867, 0.8555, 0.7439], ["N", 0.556, 0.0274, 0.9603]]}, "structure_after_r2scan": {"lattice_angstrom": [[9.567, 5.524, 0.0], [-9.567, 5.524, 0.0], [0.0, 0.0, 47.735]], "sites_fractional": [["Ga", 0.9978, 0.4978, 0.5843], ["Ga", 0.1667, 0.8349, 0.5858], ["Ga", 0.9977, 0.9942, 0.5895], ["Ga", 0.1639, 0.3274, 0.5938], ["Ga", 0.335, 0.6665, 0.5867], ["Ga", 0.3352, 0.1704, 0.582], ["Ga", 0.497, 0.5107, 0.59], ["Ga", 0.6712, 0.8335, 0.5849], ["Ga", 0.5032, 0.9993, 0.5867], ["Ga", 0.665, 0.3247, 0.5907], ["Ga", 0.8295, 0.6647, 0.5895], ["Ga", 0.8329, 0.1596, 0.5884], ["N", 0.1663, 0.665, 0.5743], ["N", 0.3353, 0.0019, 0.5737], ["N", 0.1649, 0.165, 0.5751], ["N", 0.324, 0.4942, 0.5756], ["N", 0.5003, 0.8314, 0.5731], ["N", 0.5023, 0.3401, 0.5754], ["N", 0.6671, 0.6651, 0.5731], ["N", 0.8373, 0.0009, 0.5725], ["N", 0.67, 0.1652, 0.5742], ["N", 0.8303, 0.4962, 0.5754], ["N", 0.9985, 0.8294, 0.5742], ["N", 0.9998, 0.3311, 0.5762], ["Ga", 0.1672, 0.6665, 0.5329], ["Ga", 0.334, 0.9998, 0.5325], ["Ga", 0.1644, 0.1665, 0.5338], ["Ga", 0.3318, 0.4979, 0.5344], ["Ga", 0.5006, 0.8332, 0.5329], ["Ga", 0.5023, 0.3366, 0.5338], ["Ga", 0.6669, 0.6662, 0.5332], ["Ga", 0.8341, 0.0004, 0.5329], ["Ga", 0.6681, 0.1672, 0.5337], ["Ga", 0.8318, 0.4998, 0.5339], ["Ga", 0.9984, 0.833, 0.5337], ["Ga", 0.0003, 0.3317, 0.5342], ["N", 0.0, 0.5, 0.52], ["N", 0.1667, 0.8333, 0.52], ["N", 0.0, 0.0, 0.52], ["N", 0.1667, 0.3333, 0.52], ["N", 0.3333, 0.6667, 0.52], ["N", 0.3333, 0.1667, 0.52], ["N", 0.5, 0.5, 0.52], ["N", 0.6667, 0.8333, 0.52], ["N", 0.5, 0.0, 0.52], ["N", 0.6667, 0.3333, 0.52], ["N", 0.8333, 0.6667, 0.52], ["N", 0.8333, 0.1667, 0.52], ["Ga", 0.0, 0.5, 0.479], ["Ga", 0.1667, 0.8333, 0.479], ["Ga", 0.0, 0.0, 0.479], ["Ga", 0.1667, 0.3333, 0.479], ["Ga", 0.3333, 0.6667, 0.479], ["Ga", 0.3333, 0.1667, 0.479], ["Ga", 0.5, 0.5, 0.479], ["Ga", 0.6667, 0.8333, 0.479], ["Ga", 0.5, 0.0, 0.479], ["Ga", 0.6667, 0.3333, 0.479], ["Ga", 0.8333, 0.6667, 0.479], ["Ga", 0.8333, 0.1667, 0.479], ["N", 0.1667, 0.6667, 0.4656], ["N", 0.3333, 1.0, 0.4656], ["N", 0.1667, 0.1667, 0.4656], ["N", 0.3333, 0.5, 0.4656], ["N", 0.5, 0.8333, 0.4656], ["N", 0.5, 0.3333, 0.4656], ["N", 0.6667, 0.6667, 0.4656], ["N", 0.8333, 1.0, 0.4656], ["N", 0.6667, 0.1667, 0.4656], ["N", 0.8333, 0.5, 0.4656], ["N", 0.0, 0.8333, 0.4656], ["N", 1.0, 0.3333, 0.4656], ["Ga", 0.1667, 0.6667, 0.4246], ["Ga", 0.3333, 1.0, 0.4246], ["Ga", 0.1667, 0.1667, 0.4246], ["Ga", 0.3333, 0.5, 0.4246], ["Ga", 0.5, 0.8333, 0.4246], ["Ga", 0.5, 0.3333, 0.4246], ["Ga", 0.6667, 0.6667, 0.4246], ["Ga", 0.8333, 1.0, 0.4246], ["Ga", 0.6667, 0.1667, 0.4246], ["Ga", 0.8333, 0.5, 0.4246], ["Ga", 0.0, 0.8333, 0.4246], ["Ga", 1.0, 0.3333, 0.4246], ["N", 0.0, 0.5, 0.4111], ["N", 0.1667, 0.8333, 0.4111], ["N", 0.0, 0.0, 0.4111], ["N", 0.1667, 0.3333, 0.4111], ["N", 0.3333, 0.6667, 0.4111], ["N", 0.3333, 0.1667, 0.4111], ["N", 0.5, 0.5, 0.4111], ["N", 0.6667, 0.8333, 0.4111], ["N", 0.5, 0.0, 0.4111], ["N", 0.6667, 0.3333, 0.4111], ["N", 0.8333, 0.6667, 0.4111], ["N", 0.8333, 0.1667, 0.4111], ["Ga", 0.0, 0.5, 0.3701], ["Ga", 0.1667, 0.8333, 0.3701], ["Ga", 0.0, 0.0, 0.3701], ["Ga", 0.1667, 0.3333, 0.3701], ["Ga", 0.3333, 0.6667, 0.3701], ["Ga", 0.3333, 0.1667, 0.3701], ["Ga", 0.5, 0.5, 0.3701], ["Ga", 0.6667, 0.8333, 0.3701], ["Ga", 0.5, 0.0, 0.3701], ["Ga", 0.6667, 0.3333, 0.3701], ["Ga", 0.8333, 0.6667, 0.3701], ["Ga", 0.8333, 0.1667, 0.3701], ["N", 0.1667, 0.6667, 0.3567], ["N", 0.3333, 1.0, 0.3567], ["N", 0.1667, 0.1667, 0.3567], ["N", 0.3333, 0.5, 0.3567], ["N", 0.5, 0.8333, 0.3567], ["N", 0.5, 0.3333, 0.3567], ["N", 0.6667, 0.6667, 0.3567], ["N", 0.8333, 1.0, 0.3567], ["N", 0.6667, 0.1667, 0.3567], ["N", 0.8333, 0.5, 0.3567], ["N", 0.0, 0.8333, 0.3567], ["N", 1.0, 0.3333, 0.3567], ["H", 0.3333, 1.0, 0.3354], ["H", 0.1667, 0.1667, 0.3354], ["H", 0.3333, 0.5, 0.3354], ["H", 0.5, 0.8333, 0.3354], ["H", 0.6667, 0.6667, 0.3354], ["H", 0.6667, 0.1667, 0.3354], ["H", 0.8333, 0.5, 0.3354], ["H", 0.0, 0.8333, 0.3354], ["H", 1.0, 0.3333, 0.3354], ["Ga", 0.0019, 0.4991, 0.0008], ["Ga", 0.16, 0.8329, 0.9993], ["Ga", 0.9973, 0.9932, 0.996], ["Ga", 0.161, 0.3348, 0.9997], ["Ga", 0.336, 0.6745, 0.0018], ["Ga", 0.332, 0.1653, 0.0055], ["Ga", 0.4987, 0.5007, 0.9985], ["Ga", 0.6688, 0.8347, 0.9988], ["Ga", 0.5073, 0.0052, 0.9987], ["Ga", 0.6718, 0.3354, 0.0024], ["Ga", 0.8347, 0.6677, 0.9999], ["Ga", 0.835, 0.1694, 0.9996], ["N", 0.1658, 0.6687, 0.0141], ["N", 0.3346, 0.999, 0.0125], ["N", 0.1637, 0.165, 0.0118], ["N", 0.3336, 0.5011, 0.0135], ["N", 0.5052, 0.8388, 0.0139], ["N", 0.5014, 0.3341, 0.0124], ["N", 0.6658, 0.6658, 0.013], ["N", 0.8364, 0.0023, 0.0123], ["N", 0.6695, 0.1699, 0.0144], ["N", 0.8355, 0.5023, 0.0142], ["N", 0.9971, 0.8345, 0.0141], ["N", 0.997, 0.3327, 0.0149], ["Ga", 0.1662, 0.6667, 0.0546], ["Ga", 0.3336, 0.9978, 0.0544], ["Ga", 0.1636, 0.1658, 0.0541], ["Ga", 0.3334, 0.5003, 0.0541], ["Ga", 0.5015, 0.8342, 0.0544], ["Ga", 0.5014, 0.3353, 0.0549], ["Ga", 0.6669, 0.6672, 0.0539], ["Ga", 0.8339, 0.0002, 0.0534], ["Ga", 0.6675, 0.1664, 0.0547], ["Ga", 0.8347, 0.5014, 0.0548], ["Ga", 0.9993, 0.8338, 0.0543], ["Ga", 0.9991, 0.3331, 0.0549], ["N", 0.0, 0.5, 0.0678], ["N", 0.1667, 0.8333, 0.0678], ["N", 0.0, 0.0, 0.0678], ["N", 0.1667, 0.3333, 0.0678], ["N", 0.3333, 0.6667, 0.0678], ["N", 0.3333, 0.1667, 0.0678], ["N", 0.5, 0.5, 0.0678], ["N", 0.6667, 0.8333, 0.0678], ["N", 0.5, 0.0, 0.0678], ["N", 0.6667, 0.3333, 0.0678], ["N", 0.8333, 0.6667, 0.0678], ["N", 0.8333, 0.1667, 0.0678], ["Ga", 0.0, 0.5, 0.1088], ["Ga", 0.1667, 0.8333, 0.1088], ["Ga", 0.0, 0.0, 0.1088], ["Ga", 0.1667, 0.3333, 0.1088], ["Ga", 0.3333, 0.6667, 0.1088], ["Ga", 0.3333, 0.1667, 0.1088], ["Ga", 0.5, 0.5, 0.1088], ["Ga", 0.6667, 0.8333, 0.1088], ["Ga", 0.5, 0.0, 0.1088], ["Ga", 0.6667, 0.3333, 0.1088], ["Ga", 0.8333, 0.6667, 0.1088], ["Ga", 0.8333, 0.1667, 0.1088], ["N", 0.1667, 0.6667, 0.1222], ["N", 0.3333, 1.0, 0.1222], ["N", 0.1667, 0.1667, 0.1222], ["N", 0.3333, 0.5, 0.1222], ["N", 0.5, 0.8333, 0.1222], ["N", 0.5, 0.3333, 0.1222], ["N", 0.6667, 0.6667, 0.1222], ["N", 0.8333, 1.0, 0.1222], ["N", 0.6667, 0.1667, 0.1222], ["N", 0.8333, 0.5, 0.1222], ["N", 0.0, 0.8333, 0.1222], ["N", 1.0, 0.3333, 0.1222], ["Ga", 0.1667, 0.6667, 0.1632], ["Ga", 0.3333, 1.0, 0.1632], ["Ga", 0.1667, 0.1667, 0.1632], ["Ga", 0.3333, 0.5, 0.1632], ["Ga", 0.5, 0.8333, 0.1632], ["Ga", 0.5, 0.3333, 0.1632], ["Ga", 0.6667, 0.6667, 0.1632], ["Ga", 0.8333, 1.0, 0.1632], ["Ga", 0.6667, 0.1667, 0.1632], ["Ga", 0.8333, 0.5, 0.1632], ["Ga", 0.0, 0.8333, 0.1632], ["Ga", 1.0, 0.3333, 0.1632], ["N", 0.0, 0.5, 0.1766], ["N", 0.1667, 0.8333, 0.1766], ["N", 0.0, 0.0, 0.1766], ["N", 0.1667, 0.3333, 0.1766], ["N", 0.3333, 0.6667, 0.1766], ["N", 0.3333, 0.1667, 0.1766], ["N", 0.5, 0.5, 0.1766], ["N", 0.6667, 0.8333, 0.1766], ["N", 0.5, 0.0, 0.1766], ["N", 0.6667, 0.3333, 0.1766], ["N", 0.8333, 0.6667, 0.1766], ["N", 0.8333, 0.1667, 0.1766], ["Ga", 0.0, 0.5, 0.2176], ["Ga", 0.1667, 0.8333, 0.2176], ["Ga", 0.0, 0.0, 0.2176], ["Ga", 0.1667, 0.3333, 0.2176], ["Ga", 0.3333, 0.6667, 0.2176], ["Ga", 0.3333, 0.1667, 0.2176], ["Ga", 0.5, 0.5, 0.2176], ["Ga", 0.6667, 0.8333, 0.2176], ["Ga", 0.5, 0.0, 0.2176], ["Ga", 0.6667, 0.3333, 0.2176], ["Ga", 0.8333, 0.6667, 0.2176], ["Ga", 0.8333, 0.1667, 0.2176], ["N", 0.1667, 0.6667, 0.231], ["N", 0.3333, 1.0, 0.231], ["N", 0.1667, 0.1667, 0.231], ["N", 0.3333, 0.5, 0.231], ["N", 0.5, 0.8333, 0.231], ["N", 0.5, 0.3333, 0.231], ["N", 0.6667, 0.6667, 0.231], ["N", 0.8333, 1.0, 0.231], ["N", 0.6667, 0.1667, 0.231], ["N", 0.8333, 0.5, 0.231], ["N", 0.0, 0.8333, 0.231], ["N", 1.0, 0.3333, 0.231], ["H", 0.3333, 1.0, 0.2524], ["H", 0.1667, 0.1667, 0.2524], ["H", 0.3333, 0.5, 0.2524], ["H", 0.5, 0.8333, 0.2524], ["H", 0.6667, 0.6667, 0.2524], ["H", 0.6667, 0.1667, 0.2524], ["H", 0.8333, 0.5, 0.2524], ["H", 0.0, 0.8333, 0.2524], ["H", 1.0, 0.3333, 0.2524], ["N", 0.3129, 0.6215, 0.863], ["N", 0.0099, 0.956, 0.846], ["N", 0.7867, 0.0114, 0.8288], ["Si", 0.6487, 0.4607, 0.7018], ["N", 0.5587, 0.2871, 0.714], ["N", 0.5438, 0.4145, 0.6721], ["O", 0.6485, 0.1607, 0.8204], ["Al", 0.6372, 0.6014, 0.8661], ["N", 0.3373, 0.6912, 0.9616], ["Al", 0.1887, 0.6627, 0.8464], ["N", 0.3142, 0.5277, 0.671], ["Al", 0.4295, 0.4712, 0.688], ["N", 0.5419, 0.015, 0.7312], ["N", 0.4632, 0.3135, 0.9167], ["Al", 0.7234, 0.5222, 0.8247], ["Al", 0.8607, 0.2824, 0.758], ["O", 0.7901, 0.0138, 0.9099], ["Si", 0.3591, 0.1585, 0.8984], ["Al", 0.6543, 0.7704, 0.6975], ["N", 0.823, 0.6642, 0.6294], ["N", 0.6706, 0.2083, 0.9124], ["Al", 0.6312, 0.3501, 0.8931], ["Al", 0.901, 0.7382, 0.6996], ["Al", 0.8582, 0.4339, 0.8513], ["Al", 0.933, 0.9928, 0.7082], ["N", 0.9718, 0.1414, 0.6775], ["O", 0.4933, 0.8015, 0.911], ["N", 0.5778, 0.5819, 0.7116], ["Al", 0.1095, 0.1638, 0.8348], ["Al", 0.4388, 0.2858, 0.8408], ["Al", 0.6407, 0.4864, 0.6403], ["N", 0.8229, 0.829, 0.6806], ["Al", 0.0068, 0.6332, 0.8978], ["O", 0.6898, 0.8498, 0.623], ["Al", 0.6466, 0.8856, 0.8878], ["N", 0.2094, 0.83, 0.8299], ["N", 0.129, 0.8116, 0.9608], ["N", 0.99, 0.3166, 0.9101], ["N", 0.0236, 0.4151, 0.7714], ["Si", 0.9601, 0.5191, 0.6801], ["N", 0.1237, 0.2801, 0.6317], ["Al", 0.8198, 0.8241, 0.6423], ["Si", 0.0108, 0.8363, 0.9427], ["Si", 0.0039, 0.3374, 0.9446], ["O", 0.6177, 0.5951, 0.9115], ["O", 0.0347, 0.1628, 0.7999], ["N", 0.5118, 0.5546, 0.6283], ["Al", 0.0795, 0.8281, 0.7541], ["O", 0.8456, 0.5021, 0.9157], ["Al", 0.8343, 0.197, 0.6861], ["O", 0.1789, 0.8262, 0.6243], ["O", 0.4571, 0.4522, 0.8591], ["O", 0.3499, 0.8297, 0.7796], ["N", 0.1518, 0.3653, 0.9616], ["N", 0.8257, 0.5413, 0.6948], ["Al", 0.0625, 0.9476, 0.882], ["N", 0.489, 0.5191, 0.9589], ["O", 0.9495, 0.37, 0.6791], ["O", 0.1428, 0.9612, 0.7824], ["Si", 0.2164, 0.7573, 0.7993], ["Al", 0.0492, 0.0469, 0.7728], ["Al", 0.3176, 0.5169, 0.9531], ["Al", 0.3196, 0.4802, 0.8445], ["N", 0.284, 0.4291, 0.747], ["Si", 0.7228, 0.1093, 0.8424], ["N", 0.8517, 0.2639, 0.8599], ["O", 0.3551, 0.699, 0.6259], ["Al", 0.8149, 0.8571, 0.8339], ["Al", 0.3346, 0.8472, 0.6406], ["Al", 0.5111, 0.9195, 0.6938], ["N", 0.9783, 0.9798, 0.6282], ["Al", 0.2082, 0.4597, 0.7829], ["N", 0.5505, 0.7954, 0.6679], ["N", 0.6995, 0.297, 0.7625], ["N", 0.9733, 0.9594, 0.9562], ["N", 0.3538, 0.4938, 0.807], ["Al", 0.774, 0.8029, 0.7565], ["Si", 0.7116, 0.0366, 0.7395], ["O", 1.0, 0.5698, 0.6475], ["N", 0.651, 0.0899, 0.6704], ["O", 0.1786, 0.6596, 0.9136], ["Si", 0.0029, 0.5242, 0.7928], ["O", 0.111, 0.6147, 0.6988], ["Al", 0.6496, 0.9638, 0.6429], ["Al", 0.4633, 0.6008, 0.7412], ["N", 0.2218, 0.8587, 0.7302], ["N", 0.483, 0.2062, 0.8709], ["O", 0.7093, 0.3388, 0.9621], ["N", 0.6869, 0.6628, 0.8264], ["N", 0.5976, 0.6753, 0.7672], ["N", 0.2687, 0.1607, 0.8284], ["O", 0.1957, 0.1084, 0.8941], ["Al", 0.0141, 0.7333, 0.6439], ["Si", 0.8513, 0.0459, 0.7962], ["Al", 0.4218, 0.2353, 0.6866], ["O", 0.3454, 0.5074, 0.9162], ["N", 0.6207, 0.0135, 0.8699], ["N", 0.2814, 0.2886, 0.6959], ["Al", 0.6725, 0.2951, 0.7987], ["O", 0.8306, 0.122, 0.6273], ["O", 0.7083, 0.7871, 0.8716], ["N", 0.0607, 0.8126, 0.6784], ["N", 0.7882, 0.1001, 0.7708], ["N", 0.8495, 0.467, 0.8122], ["O", 0.4152, 0.1175, 0.6621], ["N", 0.5051, 0.9944, 0.626], ["Al", 0.1692, 0.6789, 0.9496], ["Si", 0.4683, 0.4615, 0.9229], ["Al", 0.0431, 0.3803, 0.8736], ["Al", 0.8347, 0.9998, 0.9447], ["N", 0.3274, 0.8282, 0.6786], ["Al", 0.1741, 0.9726, 0.8219], ["N", 0.8716, 0.9105, 0.7866], ["N", 0.1621, 0.5874, 0.8099], ["Si", 0.9782, 0.1237, 0.641], ["N", 0.8213, 0.6421, 0.9594], ["Si", 0.8418, 0.5005, 0.9491], ["Al", 0.6709, 0.6684, 0.9466], ["N", 0.6709, 0.8333, 0.958], ["N", 0.788, 0.203, 0.7226], ["Si", 0.1828, 0.8068, 0.6972], ["Al", 0.2909, 0.6497, 0.6949], ["N", 0.6373, 0.3111, 0.6293], ["N", 0.9243, 0.8108, 0.7352], ["O", 0.5712, 0.3645, 0.8138], ["N", 0.7279, 0.487, 0.8646], ["Si", 0.2109, 0.2787, 0.7293], ["Si", 0.4448, 0.644, 0.6466], ["Si", 0.63, 0.209, 0.7328], ["Al", 0.5176, 0.0734, 0.8872], ["Si", 0.5621, 0.1498, 0.6471], ["N", 0.9936, 0.4967, 0.9596], ["O", 0.0608, 0.6918, 0.779], ["Al", 0.1616, 0.3254, 0.669], ["N", 0.0282, 0.5478, 0.867], ["O", 0.1433, 0.3246, 0.8527], ["N", 0.8443, 0.1827, 0.9583], ["Si", 0.6792, 0.1769, 0.9467], ["N", 0.4149, 0.7274, 0.7236], ["N", 0.7441, 0.9167, 0.7247], ["N", 0.0068, 0.8028, 0.9076], ["Al", 0.5093, 0.846, 0.9474], ["Al", 0.8112, 0.1829, 0.8959], ["N", 0.0739, 0.1219, 0.7365], ["Al", 0.33, 0.6525, 0.899], ["O", 0.3694, 0.0209, 0.9086], ["Al", 0.5384, 0.6064, 0.8007], ["Al", 0.3765, 0.8533, 0.744], ["N", 0.5506, 0.0235, 0.9602]]}, "definitions": "The barrier for holes is the channel's valence edge less the insulator's, and that for electrons is the insulator's conduction edge less the channel's. By our own rule, the glass's valence edge passes over one filled level for every 20 anions, which in oxides usually puts it 0.2 to 0.7 eV under the highest, and with nitrogen can put it further. Its conduction edge passes over up to as many empty levels that are spread over fewer than ten atoms.", "run_times": ["r²SCAN and HSE06 on the channel's crystal (4 atoms): 11 s on 16 vCPUs (Intel Xeon).", "melt, quench and vibrations of the glass with PET-MAD, 6 runs (133 atoms): 2,437 to 2,670 s each on 4 vCPUs (AMD EPYC).", "r²SCAN relaxation of the glass in the DFT code, 6 runs (133 atoms): 77 to 305 s each on 16 vCPUs (AMD EPYC, Intel Xeon).", "levels of the glass in the DFT code, once with HSE06 and twice with dielectric-dependent PBE0, 6 runs (133 atoms): 147 to 272 s each on 16 vCPUs (AMD EPYC, Intel Xeon).", "melt and quench of the insulator on the channel with PET-MAD, 10 runs (317 atoms): 790 to 1,867 s each on 16 vCPUs (AMD EPYC, Intel Xeon).", "r²SCAN relaxation of the stack in the DFT code, 10 runs (407 atoms): 288 to 998 s each on 16 vCPUs (AMD EPYC, Intel Xeon)."]}